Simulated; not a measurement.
{"formula": "BaAu3As3", "space_group": "Pm-3n", "property": "plasma frequency and Fermi velocity", "method": {"name": "r²SCAN+rVV10", "program": "The DFT code and BoltzTraP2 26.3.1", "known_error": "In our tests on 28 metals, its plasma frequencies missed the measured ones by 13% in the median and were mostly too high, most of all in the magnets Fe and FeSn, at 1.7 and 2.6 times the measured."}, "notes": ["BoltzTraP2 interpolated the bands from 1012 irreducible k-points. The sums over the Fermi surface are at 300 K, without spin–orbit coupling. The plasma frequency is Drude's, unscreened. All electrons are taken to have one mean free path λ, which isn't calculated. Correlations that make electrons heavier are left out."], "structure": {"cell": {"a": 7.082}, "sites": [["Ba", "2a", 0, 0, 0], ["Au", "6c", 0.25, 0, 0.5], ["As", "6d", 0.25, 0.5, 0]], "relaxed_in": "r²SCAN+rVV10", "starting_structure": "a calculated one from the Alexandria database"}, "values": {"plasma_frequency_eV": 3.09, "rms_fermi_velocity_1e5_m_per_s": 5.23, "resistivity_times_mean_free_path_1e-16_ohm_m2": 28.9}, "ground_state": {"method": "r²SCAN+rVV10", "program": "dft", "energy_above_hull_meV_per_atom": 133, "magnetic_order": "none"}, "notes_on_the_results": {"notes": ["On their own k-mesh, these sums have 0.34 states per eV and atom at the Fermi level."]}, "run_times": {"this_property": ["r²SCAN+rVV10 single point with band energies (14 atoms, 128 k-points, bands at 19 k-points): 42 s on 4 vCPUs (Intel Xeon).", "r²SCAN+rVV10 single point with band energies, 10 runs (14 atoms, 128 k-points): from 14 s (bands at 40 k-points) to 90 s (bands at 1,012 k-points) on 16 vCPUs (Intel Xeon), summing to 7.3 min.", "BoltzTraP2, band interpolation and Boltzmann transport, 6 runs (14 atoms): from 5 s (6 bands, 19 irreducible k-points) to 15 s (7 bands, 1,012 irreducible k-points) on 4 vCPUs, summing to 43 s.", "Together these used 2.0 vCPU-hours."]}}